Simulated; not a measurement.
{"formula": "WMo", "space_group": "Cmmm", "property": "plasma frequency and Fermi velocity", "method": {"name": "r²SCAN", "program": "The DFT code and BoltzTraP2 26.3.1", "known_error": "In our tests on 28 metals, its plasma frequencies missed the measured ones by 13% in the median and were mostly too high, most of all in the magnets Fe and FeSn, at 1.7 and 2.6 times the measured."}, "notes": ["BoltzTraP2 interpolated the bands from 1027 irreducible k-points. The sums over the Fermi surface are at 300 K, without spin–orbit coupling. The plasma frequency is Drude's, unscreened. All electrons are taken to have one mean free path λ, which isn't calculated. Correlations that make electrons heavier are left out."], "values": {"plasma_frequency_eV": 7.88, "rms_fermi_velocity_1e5_m_per_s": 9.07, "resistivity_times_mean_free_path_1e-16_ohm_m2": 7.55, "lowest_plasma_frequency_eV": 7.83, "highest_plasma_frequency_eV": 7.94, "resistivity_times_mean_free_path_along_best_axis_1e-16_ohm_m2": 7.47, "resistivity_times_mean_free_path_along_worst_axis_1e-16_ohm_m2": 7.67}, "structure": {"cell": {"a": 3.159, "b": 4.471, "c": 4.468}, "sites": [["W", "2a", 0, 0, 0], ["Mo", "2c", 0.5, 0, 0.5]], "relaxed_in": "r²SCAN", "starting_structure": "a calculated one from the Materials Project"}, "ground_state": {"method": "r²SCAN", "program": "dft", "energy_above_hull_meV_per_atom": 7, "magnetic_order": "none"}, "notes_on_the_results": {"notes": ["The plasma frequency is 7.94 eV along b, 7.88 along a and 7.83 along c, with a root mean square of 7.88. On their own k-mesh, these sums have 0.46 states per eV and atom at the Fermi level.", "The resistivity times λ is 7.47 × 10⁻¹⁶ Ω m² along b, 7.53 along a and 7.67 along c, with a harmonic mean of 7.55.", "The remaining notes are on the crystal's structure and ground state.", "The crystal lies 7 meV per atom above another structure of this formula, one from OQMD in space group Pm-3m."]}, "run_times": {"this_property": ["r²SCAN single point with band energies, 3 runs (2 atoms, 1,372 k-points): from 9 s (bands at 320 k-points) to 15 s (bands at 1,027 k-points) on 4 vCPUs (AMD EPYC), summing to 36 s.", "BoltzTraP2, band interpolation and Boltzmann transport, 2 runs (2 atoms, 5 bands): 13 s (414 irreducible k-points) and 20 s (1,027 irreducible k-points) on 4 vCPUs (AMD EPYC).", "Together these used 4.6 vCPU-minutes."]}}